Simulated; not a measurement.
{"formula": "PdAuF6", "space_group": "P-1", "property": "orbital make-up of the electronic states", "method": {"name": "r²SCAN, with Löwdin's projections of the states", "program": "our DFT code", "known_error": "In our tests on 61 crystals, our DFT code and VASP agreed within 0.05 eV on a centre and 1 point on a share nine times in ten, but another choice of orbitals often changes a share by 10 to 60% of itself, and typically moves a centre by 0.1 eV, or by 0.3 for an early metal's d and 0.7 for a metal's p."}, "notes": ["Our DFT code projects the states on free atoms' orbitals, made orthogonal by Löwdin's method, and our own script averages over energy, so counts and shares are approximate.", "A shell's centre is the mean energy of the middle 80% of its filled states, over all its element's atoms, and its marks are the means around their 10% and 90% points. Its count includes its share of the bonds, so a formally empty shell has one too.", "What a shell has below the lowest energy that is counted, as in the 2s bands of N, O and F, is left out, so its count can be short.", "Energies are from the valence-band top, and states are counted down to −12 eV. A shell may have gaps between its marks, so its centre is a mean and needn't be a level. Weight in a distant band can pull a mark far out, and the centre too.", "The shares of the highest filled and the lowest empty state are means over any states that are degenerate with them. Those within 0.3 eV can differ, since a flatter band nearby can outweigh that state.", "The rest of the states lies in shells that aren't named, such as most elements' outer s, or in no orbital, as between the atoms. Most metals' empty p shells aren't projected on, so their neighbours' counts and shares take in part of that weight.", "These states are calculated without spin–orbit coupling, which would split Au 5d.", "The remaining notes are on the crystal's structure and ground state.", "With spin–orbit coupling a gap in r²SCAN is usually too narrow, so it needn't be nearer the real one than the gap without.", "r²SCAN can choose the wrong magnetic order, or give one to a crystal that really has none."], "caution": "The crystal's structure or ground state is in some doubt; see the notes after the results.", "structure": {"cell": {"a": 5.225, "b": 4.92, "c": 5.384, "alpha": 70.69, "beta": 69.62, "gamma": 59.08}, "sites": [["Pd", "1a", 0, 0, 0], ["Au", "1h", 0.5, 0.5, 0.5], ["F", "2i", 0.072, 0.7392, 0.7569], ["F", "2i", 0.2457, 0.61, 0.2237], ["F", "2i", 0.3549, 0.0493, 0.7775]], "relaxed_in": "r²SCAN", "starting_structure": "a calculated one from the Alexandria database"}, "values": {"filled_shells": {"Pd 4d": {"electrons_per_atom": 7.6, "centre_eV": -3.93, "lower_mark_eV": -6.8, "upper_mark_eV": -0.9}, "Au 5d": {"electrons_per_atom": 9.1, "centre_eV": -2.35, "lower_mark_eV": -5.6, "upper_mark_eV": -0.5}, "F 2p": {"electrons_per_atom": 5.5, "centre_eV": -3.83, "lower_mark_eV": -6.4, "upper_mark_eV": -1.3}}, "shares_within_0.3_eV_of_the_valence_band_top_percent": {"Au 5d": 46, "F 2p": 41, "Pd 4d": 9, "the rest": 4}, "shares_within_0.3_eV_of_the_conduction_band_bottom_percent": {"Au 5d": 34, "F 2p": 33, "Pd 4d": 28, "the rest": 5}, "shares_of_the_highest_filled_state_percent": {"Au 5d": 55, "F 2p": 42, "the rest": 3}, "shares_of_the_lowest_empty_state_percent": {"F 2p": 33, "Au 5d": 33, "Pd 4d": 29, "the rest": 5}}, "ground_state": {"method": "r²SCAN", "program": "our DFT code", "energy_above_hull_meV_per_atom": 53, "magnetic_order": "antiferromagnetic"}, "notes_on_the_results": {"notes": ["The remaining notes are on the crystal's structure and ground state.", "Started from a learned potential's guess instead, DFT relaxes the crystal into another form, with space group P-1 and 13.82 Å³ per atom, which is 9 meV per atom lower, and which the energy above the hull doesn't count.", "Without a U, the gap in r²SCAN of a compound with moments on an open d shell can be several times too narrow."]}, "run_times": {"this_property": ["Our DFT code, r²SCAN single point with density of states (16 atoms, 144 k-points, 847-point k-mesh for the density of states, spin-polarised): 52 s on 16 vCPUs (AMD EPYC)."]}}